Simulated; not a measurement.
{"material": "amorphous SiO₂/largely crystalline HfO₂ with an oxide layer of 75% La and 25% Zr", "family": "dipole layers between amorphous silica and largely crystalline hafnia", "design": {"dopant": "La", "codopant": "Zr", "share": 25}, "added_cations_1e14_per_cm2": {"La": 5.44, "Zr": 1.81}, "method": "Learned potentials made this structure. NEP89 quenched the two films, and PET-MAD relaxed them, and then, with every mass set to 25 u, melted the middle of the stack at 5000 K, held it at 3200 K for 4.5 ps, cooled it to 1400 K in 9 ps and then to 100 K, and relaxed it. r²SCAN at 500 eV (PAW, Γ point, dipole correction) then relaxed it for up to 12 steps, towards 0.12 eV/Å. Atoms tagged 0 stayed where the potentials put them, and those tagged 2 moved as one body. The undoped stacks' and crystalline oxides' values were calculated beforehand in the DFT code, with the same PAW files. A threshold shift is the vacuum step of a blank, which is the same stack with a layer of HfO₂, less this stack's.", "check_against_measurements": "This method missed its check: for six elements, differences between mean shifts were 0.32 V off, where 0.25 was allowed and predicting no change gives 0.44. That supports a large change's direction, and not its size. The other quantities are unchecked. No measured shift was compared for Zr.", "limits": "There is no silicon channel, gate metal or fixed charge, and the layer was put at the interface by hand. The potentials have no explicit long-range electrostatics. PET-MAD's energies favour large dipoles more than r²SCAN's do, so it probably exaggerates differences between layers. The slab's free faces can set its gap. The melt's height is fixed by an assumed volume for each oxide, which the added thickness mostly repeats.", "note": "This is one small glass. Its step scatters from glass to glass by 0.6 to 1.2 V, depending on the layer, so only the mean of many is a prediction. A state's shares are as the DFT code divides it among the atoms, and another division would give other shares.", "zero_of_the_shifts": "The blank only adds HfO₂ to HfO₂, which should shift nothing, yet its vacuum step lies 0.26 ± 0.05 V from that of the stack with no layer, for an unknown cause. So the zero of these shifts is unsure by about that much, and those from the blank were mostly more negative than the measured ones.", "threshold_shift_of_all_cells_V": {"mean": -0.582, "standard_error": 0.071, "cells": 128, "mean_from_the_stack_with_no_layer": -0.317}, "r2SCAN": {"vacuum_step_hafnia_less_silica_eV": -0.107, "slab_gap_eV": 4.056, "highest_filled_state_shares": {"O": 0.96, "Si": 0.0, "Hf": 0.04, "La": 0.0, "Zr": 0.0}, "lowest_empty_state_shares": {"O": 0.35, "Si": 0.02, "Hf": 0.15, "La": 0.27, "Zr": 0.21}, "threshold_shift_V": -1.232, "largest_force_left_eV_per_angstrom": 0.093, "dopants": {"La": {"effective_coordination_number": 5.65, "oxygen_bond_angstrom": 2.441, "share_of_its_oxygens_on_Si": 0.42, "share_of_its_oxygens_on_Hf": 0.46}, "Zr": {"effective_coordination_number": 5.86, "oxygen_bond_angstrom": 2.103, "share_of_its_oxygens_on_Si": 0.08, "share_of_its_oxygens_on_Hf": 0.83}}, "Si_O_Si_bridges": 44, "oxygens_on_one_Si": 8, "O_O_bonds": 0}, "structure_from_the_learned_potentials": {"cell_angstrom": [10.5, 10.5, 30.0], "elements": "O Si O O O O Si O O O Si O O O Si O O Si O Si O Si O O O Si O Si Si O Si Si O O O O Si O O O O O Si O O O O O Si Si Si Si O O O O O O O O Si O O Si Si Si O O Si O Si O Hf O O O Hf Hf Hf O O O Hf Hf O O O Hf Hf O O Hf O O O O Hf O O Hf Hf Hf O O O O O O Hf O Hf O O O O O Hf O Hf Hf O Hf O Hf O O O O O O Hf O Hf O O O O O Hf Hf O O O O La Zr La La O O O O O O O O O La O O Zr O O La La", "tags": "101011110110010110111010100010111101110000100001001010100100000101101100222222211122122112121111122112221122211121212121212121212211221212111211111111111111111111111", "positions_angstrom": [[1.339, 5.598, 10.798], [9.276, 6.598, 9.015], [1.848, 10.426, 11.009], [2.996, 5.014, 5.298], [9.773, 4.905, 15.203], [0.195, 8.016, 11.48], [1.311, 6.847, 11.873], [8.569, 3.347, 13.329], [1.563, 6.036, 7.029], [8.363, 6.254, 10.36], [1.505, 0.037, 12.578], [9.256, 2.443, 7.582], [2.486, 1.594, 9.022], [0.71, 3.407, 13.724], [8.118, 1.306, 7.471], [10.409, 10.299, 12.723], [8.553, 0.301, 18.583], [5.619, 5.34, 8.569], [8.849, 9.848, 10.539], [3.034, 0.479, 10.053], [9.873, 4.033, 11.114], [3.418, 9.474, 7.552], [3.292, 3.817, 13.501], [8.483, 7.932, 8.496], [4.652, 9.42, 12.513], [4.455, 5.193, 6.001], [5.246, 6.572, 5.638], [1.819, 4.564, 6.365], [5.189, 0.43, 12.092], [4.248, 5.209, 7.659], [3.466, 8.428, 13.061], [0.841, 4.086, 10.441], [4.136, 1.108, 11.055], [4.078, 7.749, 14.383], [0.328, 7.123, 8.961], [6.613, 6.15, 12.519], [9.748, 3.488, 14.473], [2.136, 1.368, 13.238], [0.644, 3.569, 8.87], [4.739, 2.2, 7.715], [10.146, 8.079, 6.587], [4.772, 8.794, 6.976], [9.536, 9.134, 11.859], [6.522, 4.073, 8.05], [7.016, 1.912, 6.437], [3.622, 9.763, 9.155], [6.17, 6.789, 8.097], [8.608, 1.764, 11.164], [5.922, 2.996, 6.959], [5.887, 7.631, 6.723], [7.8, 0.615, 10.361], [8.675, 8.676, 7.071], [1.799, 3.097, 11.301], [8.685, 10.321, 7.12], [2.179, 9.368, 13.506], [0.257, 4.085, 6.262], [2.465, 3.141, 6.886], [0.994, 6.427, 13.393], [2.119, 8.528, 7.405], [7.323, 1.287, 8.886], [10.026, 3.853, 7.716], [3.101, 0.407, 6.819], [5.366, 3.873, 5.699], [7.02, 5.63, 11.069], [0.922, 7.451, 7.468], [8.626, 3.253, 11.701], [7.254, 3.997, 11.303], [9.201, 5.213, 8.116], [2.08, 2.966, 12.907], [5.655, 5.505, 10.162], [3.167, 1.871, 7.567], [7.318, 8.254, 6.233], [9.699, 2.451, 23.172], [8.344, 9.454, 24.633], [3.094, 5.95, 24.643], [8.344, 5.95, 24.634], [9.712, 5.949, 23.166], [7.042, 4.198, 24.272], [9.712, 9.452, 23.164], [0.063, 9.826, 16.549], [3.189, 2.901, 16.456], [4.208, 2.52, 21.045], [1.797, 7.7, 24.273], [7.049, 7.701, 24.264], [9.505, 2.297, 15.496], [8.286, 0.714, 22.683], [5.894, 2.453, 24.701], [2.011, 2.848, 18.123], [5.728, 6.513, 19.457], [3.036, 4.193, 22.692], [8.502, 7.538, 15.746], [1.789, 0.702, 24.28], [9.708, 5.858, 21.077], [5.292, 0.672, 18.046], [6.453, 5.436, 15.331], [7.11, 7.92, 18.974], [6.733, 9.776, 17.966], [0.642, 2.451, 24.702], [5.565, 4.198, 22.888], [9.298, 0.804, 16.782], [3.159, 4.282, 20.625], [4.46, 5.951, 23.17], [0.316, 4.198, 22.89], [5.904, 5.956, 24.692], [2.843, 7.484, 11.89], [2.854, 1.035, 18.95], [3.048, 7.703, 22.688], [5.564, 0.705, 22.888], [4.447, 2.452, 23.179], [1.432, 3.554, 19.973], [1.58, 10.188, 18.02], [7.197, 5.938, 20.664], [5.905, 9.449, 24.694], [5.777, 2.875, 15.787], [5.574, 7.702, 22.876], [6.476, 10.286, 20.082], [7.042, 0.704, 24.271], [9.36, 2.442, 21.062], [4.459, 9.452, 23.172], [8.662, 7.521, 20.396], [3.085, 2.454, 24.661], [2.921, 7.872, 20.459], [8.286, 4.192, 22.684], [8.031, 3.952, 20.594], [0.652, 5.954, 24.697], [9.229, 9.391, 20.973], [3.093, 9.454, 24.644], [6.865, 2.403, 20.278], [0.316, 0.705, 22.889], [3.034, 0.714, 22.693], [4.869, 4.192, 16.98], [4.395, 6.009, 20.966], [1.791, 4.198, 24.279], [8.336, 2.453, 24.652], [9.708, 6.943, 18.75], [0.326, 7.701, 22.88], [9.046, 4.254, 18.915], [8.299, 7.703, 22.679], [4.662, 0.802, 20.044], [0.283, 5.314, 19.342], [4.102, 9.512, 20.942], [0.652, 9.448, 24.695], [4.05, 7.563, 18.729], [1.573, 8.889, 19.485], [4.664, 0.883, 15.755], [3.678, 7.812, 16.57], [8.318, 5.625, 16.937], [10.446, 8.196, 14.835], [2.983, 9.78, 16.702], [1.056, 4.588, 17.558], [1.737, 7.343, 16.111], [0.549, 1.487, 17.822], [5.584, 8.696, 16.549], [6.51, 0.172, 11.198], [1.944, 6.069, 20.293], [8.574, 8.546, 12.993], [6.221, 5.126, 18.183], [5.856, 3.945, 13.692], [5.414, 1.334, 13.395], [7.504, 0.08, 16.249], [8.205, 0.766, 20.556], [3.822, 3.947, 18.748], [3.898, 5.749, 16.328], [1.85, 5.145, 15.318], [6.706, 7.71, 14.374]]}, "structure_after_r2SCAN": {"cell_angstrom": [10.5, 10.5, 30.0], "elements": "O Si O O O O Si O O O Si O O O Si O O Si O Si O Si O O O Si O Si Si O Si Si O O O O Si O O O O O Si O O O O O Si Si Si Si O O O O O O O O Si O O Si Si Si O O Si O Si O Hf O O O Hf Hf Hf O O O Hf Hf O O O Hf Hf O O Hf O O O O Hf O O Hf Hf Hf O O O O O O Hf O Hf O O O O O Hf O Hf Hf O Hf O Hf O O O O O O Hf O Hf O O O O O Hf Hf O O O O La Zr La La O O O O O O O O O La O O Zr O O La La", "tags": "101011110110010110111010100010111101110000100001001010100100000101101100222222211122122112121111122112221122211121212121212121212211221212111211111111111111111111111", "positions_angstrom": [[1.342, 5.575, 10.74], [9.276, 6.598, 9.015], [1.819, 10.408, 10.972], [2.996, 5.014, 5.298], [9.732, 4.837, 15.14], [0.177, 7.981, 11.434], [1.306, 6.817, 11.815], [8.52, 3.335, 13.264], [1.563, 6.036, 7.029], [8.344, 6.251, 10.336], [1.484, -0.013, 12.546], [9.256, 2.443, 7.582], [2.486, 1.594, 9.022], [0.662, 3.323, 13.663], [8.118, 1.306, 7.471], [10.391, 10.252, 12.692], [8.456, 0.205, 18.458], [5.619, 5.34, 8.569], [8.864, 9.83, 10.487], [3.019, 0.472, 10.049], [9.857, 4.025, 11.079], [3.418, 9.474, 7.552], [3.258, 3.761, 13.455], [8.483, 7.932, 8.496], [4.646, 9.369, 12.458], [4.455, 5.193, 6.001], [5.246, 6.572, 5.638], [1.819, 4.564, 6.365], [5.192, 0.377, 12.05], [4.248, 5.209, 7.659], [3.45, 8.369, 12.986], [0.835, 4.065, 10.436], [4.131, 1.084, 11.038], [4.038, 7.655, 14.288], [0.328, 7.123, 8.961], [6.602, 6.101, 12.48], [9.698, 3.422, 14.41], [2.128, 1.308, 13.21], [0.644, 3.569, 8.87], [4.739, 2.2, 7.715], [10.146, 8.079, 6.587], [4.772, 8.794, 6.976], [9.52, 9.099, 11.813], [6.522, 4.073, 8.05], [7.016, 1.912, 6.437], [3.622, 9.763, 9.155], [6.17, 6.789, 8.097], [8.613, 1.736, 11.145], [5.922, 2.996, 6.959], [5.887, 7.631, 6.723], [7.808, 0.588, 10.346], [8.675, 8.676, 7.071], [1.777, 3.05, 11.273], [8.685, 10.321, 7.12], [2.17, 9.308, 13.441], [0.257, 4.085, 6.262], [2.465, 3.141, 6.886], [0.995, 6.372, 13.319], [2.119, 8.528, 7.405], [7.323, 1.287, 8.886], [10.026, 3.853, 7.716], [3.101, 0.407, 6.819], [5.366, 3.873, 5.699], [7.009, 5.6, 11.037], [0.922, 7.451, 7.468], [8.605, 3.238, 11.647], [7.244, 3.966, 11.195], [9.201, 5.213, 8.116], [2.047, 2.903, 12.876], [5.626, 5.504, 10.152], [3.167, 1.871, 7.567], [7.318, 8.254, 6.233], [9.582, 2.342, 23.037], [8.227, 9.346, 24.497], [2.977, 5.842, 24.507], [8.227, 5.841, 24.498], [9.595, 5.841, 23.03], [6.926, 4.089, 24.136], [9.595, 9.343, 23.028], [-0.017, 9.74, 16.419], [3.09, 2.814, 16.354], [4.102, 2.414, 20.92], [1.68, 7.591, 24.137], [6.932, 7.592, 24.128], [9.431, 2.205, 15.39], [8.169, 0.606, 22.547], [5.777, 2.344, 24.565], [1.906, 2.731, 18.026], [5.652, 6.411, 19.357], [2.919, 4.084, 22.556], [8.448, 7.477, 15.679], [1.672, 0.594, 24.144], [9.619, 5.747, 20.945], [5.219, 0.571, 17.939], [6.425, 5.398, 15.22], [7.031, 7.815, 18.844], [6.661, 9.683, 17.858], [0.525, 2.342, 24.566], [5.448, 4.089, 22.752], [9.209, 0.704, 16.663], [3.051, 4.179, 20.509], [4.343, 5.842, 23.034], [0.199, 4.089, 22.754], [5.787, 5.847, 24.557], [2.833, 7.459, 11.787], [2.77, 0.927, 18.824], [2.931, 7.594, 22.552], [5.447, 0.596, 22.752], [4.33, 2.343, 23.043], [1.327, 3.446, 19.867], [1.498, 10.092, 17.89], [7.114, 5.844, 20.555], [5.788, 9.34, 24.558], [5.712, 2.817, 15.724], [5.458, 7.594, 22.74], [6.38, 10.163, 19.969], [6.926, 0.595, 24.136], [9.24, 2.338, 20.917], [4.342, 9.344, 23.036], [8.576, 7.413, 20.264], [2.968, 2.345, 24.525], [2.833, 7.768, 20.32], [8.169, 4.083, 22.548], [7.914, 3.833, 20.457], [0.536, 5.845, 24.561], [9.136, 9.283, 20.837], [2.976, 9.345, 24.508], [6.753, 2.29, 20.128], [0.199, 0.596, 22.753], [2.918, 0.606, 22.558], [4.757, 4.083, 16.922], [4.301, 5.904, 20.833], [1.674, 4.089, 24.143], [8.219, 2.344, 24.516], [9.633, 6.835, 18.623], [0.209, 7.593, 22.744], [8.941, 4.155, 18.786], [8.182, 7.594, 22.543], [4.571, 0.702, 19.933], [0.196, 5.205, 19.229], [4.0, 9.406, 20.808], [0.535, 9.339, 24.56], [3.988, 7.469, 18.606], [1.499, 8.776, 19.331], [4.603, 0.801, 15.674], [3.62, 7.73, 16.487], [8.232, 5.542, 16.86], [10.395, 8.098, 14.753], [2.908, 9.692, 16.578], [0.967, 4.469, 17.452], [1.686, 7.255, 16.037], [0.446, 1.383, 17.716], [5.506, 8.631, 16.426], [6.508, 0.125, 11.149], [1.862, 5.97, 20.136], [8.53, 8.511, 12.912], [6.13, 5.015, 18.099], [5.804, 3.911, 13.646], [5.42, 1.276, 13.346], [7.416, -0.023, 16.121], [8.102, 0.652, 20.437], [3.727, 3.812, 18.656], [3.858, 5.665, 16.248], [1.801, 5.052, 15.263], [6.665, 7.673, 14.315]]}, "run_times": ["melt and quench of 2 cells with the learned potential PET-MAD, 64 runs (165 atoms): 2,070 to 5,464 s each on 4 vCPUs (AMD EPYC, Intel Xeon).", "r²SCAN relaxation, 128 runs (165 atoms): 116 to 907 s each on 16 vCPUs (AMD EPYC, Intel Xeon).", "HSE06 single point, 4 runs (165 atoms): 551 to 879 s each on 16 vCPUs (AMD EPYC, Intel Xeon)."]}